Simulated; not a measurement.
{"material": "amorphous SiO₂/largely crystalline HfO₂ with an oxide layer of 75% Zr and 25% Hg", "family": "dipole layers between amorphous silica and largely crystalline hafnia", "design": {"dopant": "Zr", "codopant": "Hg", "share": 25}, "added_cations_1e14_per_cm2": {"Hg": 1.81, "Zr": 5.44}, "method": "Learned potentials made this structure. NEP89 quenched the two films, and PET-MAD relaxed them, and then, with every mass set to 25 u, melted the middle of the stack at 5000 K, held it at 3200 K for 4.5 ps, cooled it to 1400 K in 9 ps and then to 100 K, and relaxed it. r²SCAN at 500 eV (PAW, Γ point, dipole correction) then relaxed it for up to 12 steps, towards 0.12 eV/Å. Atoms tagged 0 stayed where the potentials put them, and those tagged 2 moved as one body. The undoped stacks' and crystalline oxides' values were calculated beforehand in the DFT code, with the same PAW files. A threshold shift is the vacuum step of a blank, which is the same stack with a layer of HfO₂, less this stack's.", "check_against_measurements": "This method missed its check: for six elements, differences between mean shifts were 0.32 V off, where 0.25 was allowed and predicting no change gives 0.44. That supports a large change's direction, and not its size. The other quantities are unchecked. No measured shift was compared for Hg. No measured shift was compared for Zr.", "limits": "There is no silicon channel, gate metal or fixed charge, and the layer was put at the interface by hand. The potentials have no explicit long-range electrostatics. PET-MAD's energies favour large dipoles more than r²SCAN's do, so it probably exaggerates differences between layers. The slab's free faces can set its gap. The melt's height is fixed by an assumed volume for each oxide, which the added thickness mostly repeats.", "note": "This is one small glass. Its step scatters from glass to glass by 0.6 to 1.2 V, depending on the layer, so only the mean of many is a prediction. A state's shares are as the DFT code divides it among the atoms, and another division would give other shares.", "zero_of_the_shifts": "The blank only adds HfO₂ to HfO₂, which should shift nothing, yet its vacuum step lies 0.26 ± 0.05 V from that of the stack with no layer, for an unknown cause. So the zero of these shifts is unsure by about that much, and those from the blank were mostly more negative than the measured ones.", "threshold_shift_of_all_cells_V": {"mean": -0.465, "standard_error": 0.078, "cells": 104, "mean_from_the_stack_with_no_layer": -0.166}, "r2SCAN": {"vacuum_step_hafnia_less_silica_eV": -1.324, "slab_gap_eV": 2.621, "highest_filled_state_shares": {"Si": 0.01, "O": 0.86, "Hf": 0.02, "Zr": 0.01, "Hg": 0.11}, "lowest_empty_state_shares": {"Si": 0.01, "O": 0.45, "Hf": 0.02, "Zr": 0.07, "Hg": 0.45}, "threshold_shift_V": -0.46, "largest_force_left_eV_per_angstrom": 0.087, "dopants": {"Hg": {"effective_coordination_number": 3.05, "oxygen_bond_angstrom": 2.197, "share_of_its_oxygens_on_Si": 0.5, "share_of_its_oxygens_on_Hf": 0.62}, "Zr": {"effective_coordination_number": 4.45, "oxygen_bond_angstrom": 2.025, "share_of_its_oxygens_on_Si": 0.52, "share_of_its_oxygens_on_Hf": 0.52}}, "Si_O_Si_bridges": 39, "oxygens_on_one_Si": 18, "O_O_bonds": 0}, "structure_from_the_learned_potentials": {"cell_angstrom": [10.5, 10.5, 29.0], "elements": "Si Si Si O O Si O Si O O O O O Si O Si O Si O O O Si O O Si O O O O O Si Si Si O Si Si O Si O O O O Si O Si O O O O O Si Si O O O Si Si O O O Si O O Si O O O O O O O O O O Hf O Hf Hf Hf O O Hf O O O O O O Hf Hf O Hf Hf O O Hf Hf O O Hf Hf Hf O O O Hf O Hf O Hf Hf O O O O O Hf O O Hf O O O O O O O O O O Hf O O O O O Hf O O Hf O O O Hf Zr O O Zr Zr O O O O O Zr O Hg O O Hg O O Zr O O Zr", "tags": "0111111110000101010111011111001000110011111001111100000000010000100101112111222211211221122121221212212121112212111211221111212112112221212222211111111111111111111111", "positions_angstrom": [[6.223, 4.49, 6.436], [5.921, 4.392, 9.436], [8.315, 2.73, 10.384], [4.234, 2.093, 15.675], [8.165, 2.258, 11.92], [1.479, 5.625, 10.651], [1.01, 4.968, 9.231], [0.525, 1.292, 14.151], [1.101, 7.195, 10.655], [4.187, 0.811, 5.785], [7.568, 8.087, 5.887], [6.368, 3.982, 7.963], [7.666, 4.291, 5.688], [2.214, 8.77, 16.375], [9.73, 7.758, 7.368], [4.055, 9.762, 11.13], [4.166, 2.169, 7.979], [9.408, 2.305, 16.662], [9.373, 4.705, 7.622], [1.486, 7.674, 15.425], [6.312, 7.43, 14.032], [1.52, 3.588, 12.678], [4.89, 8.663, 6.24], [2.063, 0.846, 14.332], [7.325, 7.136, 12.764], [5.521, 5.932, 9.607], [4.806, 8.512, 10.371], [7.316, 10.255, 10.826], [3.679, 10.112, 8.078], [10.27, 10.38, 7.095], [7.46, 0.125, 9.246], [9.988, 9.17, 8.109], [6.169, 7.696, 6.696], [6.127, 0.39, 8.26], [5.94, 7.476, 9.867], [3.879, 4.08, 11.295], [9.416, 6.224, 5.338], [9.2, 7.764, 5.833], [9.715, 3.388, 9.981], [3.085, 5.461, 10.908], [4.365, 10.037, 12.684], [10.366, 9.511, 11.044], [1.155, 8.787, 10.347], [8.571, 9.499, 8.786], [10.389, 3.931, 8.634], [5.056, 4.224, 12.404], [8.108, 1.622, 9.244], [7.184, 3.957, 10.406], [2.477, 9.45, 10.944], [5.937, 0.267, 15.227], [9.216, 4.729, 5.992], [3.746, 9.859, 6.458], [6.428, 7.874, 8.319], [5.076, 3.48, 5.83], [2.205, 9.547, 5.918], [0.645, 10.102, 5.762], [0.906, 2.618, 6.093], [0.977, 9.071, 8.729], [0.717, 1.18, 5.29], [4.657, 3.562, 9.972], [3.995, 2.358, 6.359], [5.842, 6.102, 6.397], [2.51, 2.918, 5.967], [4.596, 0.791, 8.741], [4.414, 0.656, 10.329], [0.59, 2.769, 7.713], [10.373, 3.712, 5.416], [0.45, 2.412, 12.954], [10.183, 8.895, 5.067], [7.798, 5.586, 12.947], [6.764, 2.965, 14.505], [3.684, 9.319, 15.907], [9.72, 4.612, 22.111], [7.889, 6.005, 20.18], [7.807, 4.712, 18.192], [1.124, 4.634, 16.485], [0.971, 0.477, 22.404], [6.22, 8.385, 23.501], [2.716, 3.139, 23.503], [6.22, 9.859, 22.112], [1.033, 3.203, 20.074], [9.705, 1.95, 19.85], [6.219, 1.887, 21.918], [1.003, 0.714, 20.287], [4.435, 8.484, 19.892], [4.468, 1.842, 23.876], [0.97, 1.847, 23.876], [7.931, 6.111, 16.289], [4.442, 4.661, 18.492], [9.72, 3.141, 23.503], [2.721, 9.862, 22.117], [9.679, 7.212, 19.742], [6.217, 3.138, 23.503], [9.818, 8.425, 18.12], [0.97, 7.095, 23.877], [9.723, 8.39, 23.505], [6.268, 2.022, 19.738], [2.72, 1.889, 21.918], [6.145, 5.943, 18.205], [4.47, 0.475, 22.403], [4.467, 5.724, 22.396], [8.05, 9.76, 18.025], [6.223, 7.136, 21.914], [6.09, 3.284, 17.925], [7.966, 1.842, 23.874], [0.913, 9.86, 18.667], [8.414, 3.594, 16.556], [2.754, 2.039, 19.786], [7.971, 7.092, 23.87], [0.969, 5.728, 22.4], [6.218, 7.313, 19.764], [0.966, 4.289, 23.93], [8.055, 3.254, 19.594], [2.768, 3.281, 18.042], [4.502, 3.201, 19.956], [4.468, 4.283, 23.924], [1.022, 4.548, 18.583], [0.923, 5.949, 20.249], [9.726, 1.891, 21.919], [2.72, 8.388, 23.503], [4.559, 0.68, 20.21], [0.786, 4.831, 11.902], [7.864, 8.529, 19.694], [7.9, 0.828, 20.304], [7.968, 4.285, 23.925], [4.512, 5.966, 20.236], [9.722, 9.862, 22.116], [9.696, 5.556, 18.417], [9.663, 0.339, 18.617], [6.219, 4.609, 22.111], [2.679, 7.246, 19.817], [8.266, 1.123, 16.71], [4.471, 7.09, 23.87], [2.718, 7.139, 21.916], [9.73, 7.141, 21.917], [6.167, 0.608, 18.168], [7.968, 5.724, 22.398], [2.685, 5.77, 18.485], [2.717, 4.611, 22.114], [7.97, 0.474, 22.403], [4.472, 9.532, 23.928], [7.968, 9.534, 23.929], [0.972, 9.537, 23.933], [6.341, 1.964, 16.138], [8.864, 10.0, 12.149], [2.614, 8.418, 17.979], [10.481, 2.072, 15.487], [4.054, 0.288, 14.531], [4.462, 9.908, 18.494], [2.742, 0.5, 18.433], [8.511, 8.253, 12.97], [2.725, 3.022, 11.715], [2.241, 4.071, 14.029], [10.28, 2.725, 17.988], [6.952, 3.799, 12.795], [9.942, 0.144, 13.749], [9.933, 5.568, 15.795], [0.992, 8.42, 20.066], [6.916, 7.349, 11.179], [10.009, 8.475, 15.415], [6.035, 8.52, 17.794], [4.282, 4.921, 16.43], [6.591, 7.48, 16.027], [8.04, 8.862, 16.137], [1.102, 9.934, 16.614], [2.921, 3.708, 15.855]]}, "structure_after_r2SCAN": {"cell_angstrom": [10.5, 10.5, 29.0], "elements": "Si Si Si O O Si O Si O O O O O Si O Si O Si O O O Si O O Si O O O O O Si Si Si O Si Si O Si O O O O Si O Si O O O O O Si Si O O O Si Si O O O Si O O Si O O O O O O O O O O Hf O Hf Hf Hf O O Hf O O O O O O Hf Hf O Hf Hf O O Hf Hf O O Hf Hf Hf O O O Hf O Hf O Hf Hf O O O O O Hf O O Hf O O O O O O O O O O Hf O O O O O Hf O O Hf O O O Hf Zr O O Zr Zr O O O O O Zr O Hg O O Hg O O Zr O O Zr", "tags": "0111111110000101010111011111001000110011111001111100000000010000100101112111222211211221122121221212212121112212111211221111212112112221212222211111111111111111111111", "positions_angstrom": [[6.223, 4.49, 6.436], [5.894, 4.399, 9.422], [8.295, 2.737, 10.365], [4.077, 2.018, 15.581], [8.109, 2.251, 11.89], [1.448, 5.637, 10.613], [1.012, 4.977, 9.19], [0.388, 1.288, 14.015], [1.077, 7.199, 10.638], [4.187, 0.811, 5.785], [7.568, 8.087, 5.887], [6.368, 3.982, 7.963], [7.666, 4.291, 5.688], [1.995, 8.689, 16.207], [9.73, 7.758, 7.368], [4.027, 9.745, 11.088], [4.166, 2.169, 7.979], [9.214, 2.272, 16.486], [9.373, 4.705, 7.622], [1.264, 7.613, 15.251], [6.161, 7.389, 13.915], [1.418, 3.539, 12.531], [4.89, 8.663, 6.24], [1.92, 0.854, 14.241], [7.253, 7.093, 12.73], [5.475, 5.931, 9.588], [4.769, 8.494, 10.335], [7.243, 10.234, 10.789], [3.679, 10.112, 8.078], [10.27, 10.38, 7.095], [7.453, 0.123, 9.226], [9.988, 9.17, 8.109], [6.169, 7.696, 6.696], [6.127, 0.39, 8.26], [5.912, 7.467, 9.843], [3.819, 4.071, 11.243], [9.416, 6.224, 5.338], [9.2, 7.764, 5.833], [9.697, 3.395, 9.974], [3.047, 5.467, 10.889], [4.329, 9.983, 12.642], [10.324, 9.473, 11.032], [1.131, 8.785, 10.339], [8.571, 9.499, 8.786], [10.389, 3.931, 8.634], [4.972, 4.202, 12.374], [8.104, 1.616, 9.239], [7.156, 3.961, 10.39], [2.446, 9.465, 10.921], [5.756, 0.165, 15.158], [9.216, 4.729, 5.992], [3.746, 9.859, 6.458], [6.428, 7.874, 8.319], [5.076, 3.48, 5.83], [2.205, 9.547, 5.918], [0.645, 10.102, 5.762], [0.906, 2.618, 6.093], [0.977, 9.071, 8.729], [0.717, 1.18, 5.29], [4.631, 3.561, 9.94], [3.995, 2.358, 6.359], [5.842, 6.102, 6.397], [2.51, 2.918, 5.967], [4.596, 0.791, 8.741], [4.408, 0.654, 10.325], [0.59, 2.769, 7.713], [10.373, 3.712, 5.416], [0.351, 2.355, 12.77], [10.183, 8.895, 5.067], [7.743, 5.553, 12.939], [6.626, 2.844, 14.39], [3.481, 9.218, 15.772], [9.498, 4.503, 21.922], [7.652, 5.902, 19.982], [7.584, 4.661, 18.04], [0.919, 4.591, 16.313], [0.749, 0.368, 22.216], [5.998, 8.277, 23.312], [2.494, 3.03, 23.315], [5.998, 9.75, 21.923], [0.812, 3.123, 19.914], [9.496, 1.876, 19.669], [5.997, 1.778, 21.73], [0.796, 0.624, 20.104], [4.192, 8.399, 19.733], [4.246, 1.734, 23.688], [0.747, 1.738, 23.688], [7.73, 6.06, 16.157], [4.228, 4.578, 18.327], [9.497, 3.032, 23.315], [2.499, 9.753, 21.929], [9.465, 7.122, 19.563], [5.994, 3.029, 23.314], [9.611, 8.355, 17.971], [0.747, 6.986, 23.688], [9.5, 8.281, 23.317], [6.053, 1.944, 19.572], [2.498, 1.781, 21.729], [5.914, 5.888, 18.008], [4.247, 0.367, 22.214], [4.245, 5.615, 22.208], [7.835, 9.718, 17.926], [6.0, 7.027, 21.726], [5.893, 3.223, 17.786], [7.743, 1.734, 23.686], [0.699, 9.768, 18.503], [8.229, 3.563, 16.412], [2.527, 1.951, 19.609], [7.748, 6.984, 23.681], [0.746, 5.62, 22.212], [5.98, 7.238, 19.589], [0.743, 4.181, 23.741], [7.854, 3.158, 19.42], [2.544, 3.194, 17.885], [4.278, 3.11, 19.788], [4.246, 4.175, 23.736], [0.807, 4.469, 18.409], [0.706, 5.856, 20.066], [9.503, 1.783, 21.731], [2.498, 8.279, 23.315], [4.344, 0.584, 20.032], [0.709, 4.827, 11.82], [7.649, 8.426, 19.537], [7.672, 0.711, 20.097], [7.746, 4.176, 23.737], [4.304, 5.874, 20.052], [9.5, 9.753, 21.928], [9.488, 5.486, 18.244], [9.466, 0.265, 18.453], [5.996, 4.5, 21.923], [2.454, 7.161, 19.641], [8.092, 1.079, 16.557], [4.249, 6.982, 23.681], [2.496, 7.03, 21.728], [9.508, 7.032, 21.729], [5.943, 0.55, 17.998], [7.746, 5.615, 22.21], [2.473, 5.687, 18.312], [2.494, 4.503, 21.926], [7.747, 0.365, 22.215], [4.249, 9.424, 23.74], [7.746, 9.425, 23.74], [0.75, 9.429, 23.745], [6.147, 1.883, 16.03], [8.78, 9.932, 12.093], [2.37, 8.33, 17.813], [10.288, 2.101, 15.3], [3.897, 0.218, 14.454], [4.239, 9.823, 18.328], [2.529, 0.423, 18.25], [8.443, 8.2, 12.978], [2.64, 3.006, 11.572], [2.128, 4.0, 13.886], [10.095, 2.642, 17.818], [6.875, 3.767, 12.745], [9.823, 0.115, 13.668], [9.712, 5.501, 15.625], [0.777, 8.333, 19.912], [6.899, 7.333, 11.141], [9.78, 8.437, 15.287], [5.795, 8.453, 17.675], [4.066, 4.819, 16.275], [6.377, 7.424, 15.918], [7.809, 8.812, 16.048], [0.894, 9.867, 16.443], [2.708, 3.603, 15.723]]}, "run_times": ["melt and quench of 2 cells with the learned potential PET-MAD, 64 runs (166 atoms): 2,075 to 6,027 s each on 4 vCPUs (AMD EPYC, Intel Xeon).", "r²SCAN relaxation, 120 runs (166 atoms): 161 to 1,134 s each on 16 vCPUs (AMD EPYC, Intel Xeon).", "HSE06 single point, 3 runs (166 atoms): 475 to 554 s each on 16 vCPUs (AMD EPYC)."]}